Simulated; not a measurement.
{"formula": "MnVSe4", "space_group": "P2/m", "property": "Bader charges", "method": {"name": "r²SCAN+rVV10, with Bader's analysis of the density", "program": "our DFT code", "known_error": "In our tests on over 100 crystals, our DFT code's and VASP's mean charges of an element differed by 0.01 e in the median, and by about 0.3 e at most, in perchlorates, where our DFT code's match a calculation with all the electrons."}, "notes": ["A Bader charge is not an oxidation state: in a salt it's usually smaller, and in an alloy it also counts how the atoms share the space.", "Our own script averages the atoms' charges, and gives any maximum of the density on a bond between two like atoms of a non-metal or metalloid to those atoms.", "Electrons between the atoms, as in an electride, count as an atom's unless the density has a maximum there.", "The remaining notes are on the crystal's structure and ground state.", "Without a U, r²SCAN+rVV10 can turn an insulating sulfide or selenide with moments into a metal, as r²SCAN did GaV₄S₈ in our tests, though most such metals had no gap in HSE06 either.", "r²SCAN+rVV10 can give a metal moments that are too large, or that the real one lacks, and can choose the wrong order."], "caution": "The crystal's structure or ground state is in some doubt; see the notes after the results.", "structure": {"cell": {"a": 6.163, "b": 3.464, "c": 5.835, "beta": 89.46}, "sites": [["Mn", "1a", 0, 0, 0], ["V", "1e", 0.5, 0.5, 0], ["Se", "2m", 0.3321, 0, 0.7495], ["Se", "2n", 0.1632, 0.5, 0.2455]], "relaxed_in": "r²SCAN+rVV10", "starting_structure": "a calculated one from the Alexandria database"}, "values": {"mean_charges_e": {"Mn": 1.12, "V": 1.41, "Se": -0.63}, "mean_basin_volumes_Å3": {"Mn": 10.1, "V": 9.9, "Se": 26.1}}, "ground_state": {"method": "r²SCAN+rVV10", "program": "our DFT code", "energy_above_hull_meV_per_atom": 8, "magnetic_order": "ferromagnetic", "kind_of_order_is_decided_in_this_method": false}, "notes_on_the_results": {"notes": ["The remaining notes are on the crystal's structure and ground state.", "The crystal's relaxation moved far from the starting structure.", "The magnetic order is undecided, since the lowest states are too close to rank with confidence."]}, "run_times": {"this_property": ["Our DFT code, r²SCAN+rVV10 single point with Bader charges (6 atoms, 672 k-points, spin-polarised): 37 s on 16 vCPUs (AMD EPYC)."]}}